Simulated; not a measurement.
{"formula": "K2SrTh2Mo6O24", "space_group": "P-1", "property": "Bader charges", "method": {"name": "r²SCAN, with Bader's analysis of the density", "program": "our DFT code", "known_error": "In our tests on over 100 crystals, our DFT code's and VASP's mean charges of an element differed by 0.01 e in the median, and by about 0.3 e at most, in perchlorates, where our DFT code's match a calculation with all the electrons."}, "notes": ["Sites are numbered by element in the order of the structure's list, and are given only where an element's atoms differ by 0.05 e or more.", "A Bader charge is not an oxidation state: in a salt it's usually smaller, and in an alloy it also counts how the atoms share the space.", "Our own script averages the atoms' charges, and gives any maximum of the density on a bond between two like atoms of a non-metal or metalloid to those atoms.", "The values leave out spin–orbit coupling.", "The remaining notes are on the crystal's structure and ground state.", "The gap in r²SCAN is typically 20 to 30% too narrow, by our tests."], "values": {"mean_charges_e": {"K": 0.88, "Sr": 1.71, "Th": 2.91, "Mo": 2.82, "O": -1.09}, "charges_of_unlike_sites_e": {"O1": -1.12, "O2": -1.16, "O3": -1.08, "O4": -1.14, "O5": -0.93, "O6": -1.06, "O7": -1.09, "O8": -1.07, "O9": -1.0, "O10": -1.17, "O11": -1.14, "O12": -1.05, "O13": -1.12, "O14": -1.21, "O15": -0.98, "O16": -1.08, "O17": -1.11, "O18": -0.98, "O19": -1.1, "O20": -1.21, "O21": -1.21, "O22": -1.14, "O23": -1.06, "O24": -0.98}, "mean_basin_volumes_Å3": {"K": 19.4, "Sr": 16.9, "Th": 17.2, "Mo": 9.0, "O": 14.7}}, "structure": {"cell": {"a": 7.996, "b": 8.303, "c": 16.005, "alpha": 101.59, "beta": 103.01, "gamma": 96.64}, "sites": [["K", "2i", 0.1439, -0.007, 0.1596], ["K", "2i", 0.2, 0.2216, 0.4398], ["Sr", "2i", 0.3372, 0.8695, 0.8404], ["Th", "2i", 0.0539, 0.4993, 0.1601], ["Th", "2i", 0.3112, 0.8084, 0.5023], ["Mo", "2i", 0.0879, 0.5512, 0.6482], ["Mo", "2i", 0.1433, 0.1743, 0.6678], ["Mo", "2i", 0.2264, 0.2517, 0.9972], ["Mo", "2i", 0.3903, 0.6666, 0.0202], ["Mo", "2i", 0.4595, 0.8685, 0.3154], ["Mo", "2i", 0.4804, 0.5081, 0.6619], ["O", "2i", 0.0401, 0.6737, 0.7456], ["O", "2i", 0.0521, 0.3238, 0.9221], ["O", "2i", 0.0544, 0.8843, 0.4182], ["O", "2i", 0.087, 0.3666, 0.73], ["O", "2i", 0.126, 0.043, 0.7372], ["O", "2i", 0.1253, 0.5495, 0.414], ["O", "2i", 0.1248, 0.2471, 0.0862], ["O", "2i", 0.133, 0.7085, 0.5917], ["O", "2i", 0.1895, 0.0458, 0.9379], ["O", "2i", 0.2111, 0.3866, 0.5985], ["O", "2i", 0.2136, 0.6574, 0.9222], ["O", "2i", 0.2486, 0.7633, 0.2547], ["O", "2i", 0.2716, 0.5417, 0.0759], ["O", "2i", 0.276, 0.052, 0.5964], ["O", "2i", 0.317, 0.4368, 0.2618], ["O", "2i", 0.3497, 0.6153, 0.728], ["O", "2i", 0.3845, 0.3875, 0.9398], ["O", "2i", 0.4116, 0.868, 0.0818], ["O", "2i", 0.4083, 0.2877, 0.7271], ["O", "2i", 0.4119, 0.9983, 0.417], ["O", "2i", 0.4699, 0.6921, 0.4062], ["O", "2i", 0.4576, 0.2589, 0.0613], ["O", "2i", 0.4837, 0.6369, 0.5858], ["O", "2i", 0.4957, 0.0297, 0.2643]], "relaxed_in": "r²SCAN", "starting_structure": "a measured one from the Crystallography Open Database"}, "ground_state": {"method": "r²SCAN", "program": "our DFT code", "energy_above_hull_meV_per_atom": 27, "magnetic_order": "none"}, "run_times": {"this_property": ["Our DFT code, r²SCAN single point with Bader charges (70 atoms, 50 k-points): 73 s on 16 vCPUs (AMD EPYC)."]}}